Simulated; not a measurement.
{"property": "adsorption energy", "adsorbate": "ZrCl4", "adsorbate_name": "zirconium tetrachloride", "adsorbate_formula": "Cl4Zr", "surface": "bare NiSi(010), in the setting Pnma, whose b is the shortest axis", "series": ["Adsorption of compounds of Zr on bare NiSi(010), in the setting Pnma, whose b is the shortest axis, changing the ligands", "Adsorption of the compounds MCl4 on bare NiSi(010), in the setting Pnma, whose b is the shortest axis, changing the central atom M", "Adsorption of ZrCl4 on bare silicides and aluminides, changing the compound"], "definition": "The energy of the slab with one adsorbate, less those of the relaxed clean slab and the free adsorbate, so that a negative one means binding. It has no zero-point, thermal or spin–orbit term.", "method": "Plane-wave PAW DFT, with a dipole correction and Gaussian smearing of 0.2 eV, extrapolated to none. r²SCAN+rVV10 relaxed the slabs at a cutoff of 570 eV with a shifted 2×2 mesh, and their energies are single points with a shifted 3×3 mesh. rev-vdW-DF2 and vdW-DF2 each relaxed the lowest structure and its references again, with no search of its own (so a looser form may be lower in it) and with the slab scaled to its own lattice, at 510 eV (570 for vdW-DF2). The free adsorbate is in a box, at Γ with 0.01 eV of smearing. The DFT code's cutoffs are the middle of a smooth edge, and its single points have its search for lower electronic states. The slab's runs have no spin.", "slab": "The slab was cut from the bulk crystal, with 5 atomic layers. The lowest 2 are held at the bulk's places. Its cell has 40 Ni and 40 Si, and one adsorbate on one side, which is 0.89 per nm².", "search": "The learned potential PET-MAD with D3 and another learned potential proposed poses from 208 starts and 48 further moves. DFT took a few steps in 10 trials, and went on to relax 2. The search was for the whole molecule, and didn't look for its reactions, whose products may lie much lower. Starts were put in contact, so a barrier may lie between the gas and a structure here.", "known_errors": "This sort of face wasn't checked against measurements. On others r²SCAN+rVV10 mostly bound small adsorbates too strongly, with mean errors of 23% for atoms, radicals and CO on bare metals, 31% for other molecules there and 41% on bare conducting compounds. Against the RPA on its own structures, on Cu, Ru, Mo and TiN, r²SCAN+rVV10 bound molecules more strongly by 0.42 eV on average (44%, in 38 cases), and atoms and radicals by 0.45 eV (12%, in 17). rev-vdW-DF2 did so by 21% and 13%. In 70 random cases, two searches that were at least as thorough as this one differed by over 0.05 eV in five (by up to 1.2 eV, or about 50%), and in a sixth only one of them found a minimum with the molecule whole. So a lower structure is missed in a few per cent or more. In 25 cases, 1.3 to 2 times the area moved the energy by 0.02 eV on average (1%), and 0.19 at most. On ten metallic faces two more held layers moved CO's and O's energies by 0.06 eV on average (2%), and by 0.13 at most.", "notes": ["This five-layer slab takes a (1×2) distortion of up to 0.5 Å, which is calculated and not a measured one, and an adsorbate can change it.", "The energies here count from a higher, metastable form."], "doubts": ["Some of these results are doubtful; see the notes after them."], "adsorption_energy_eV": {"r²SCAN+rVV10": -2.48, "rev-vdW-DF2": -1.96, "vdW-DF2": null}, "why_null": {"vdW-DF2": "In that functional the slab distorted far from the adsorbate, so its energy isn't that of binding alone."}, "agreement": "The 2 functionals agree on the sign. They span 0.52 eV, or 21% of r²SCAN+rVV10's value.", "in_r²SCAN+rVV10": {"geometry": {"about": "A bond here is a distance within 0.4 Å of the sum of two covalent radii, or 0.3 Å with H.", "binding": "Its Zr is bonded to 3 Ni and 2 Si of the surface; 1 of its Cl is bonded to 2 Ni of the surface; 1 of its Cl is bonded to 1 Si of the surface; 1 of its Cl is bonded to 1 Ni of the surface. Within the slab 2 Ni–Si and 1 Si–Si bonds opened and 1 Ni–Si and 3 Si–Si bonds formed.", "bonds_to_the_surface": {"adsorbate Zr (which had bonds to 4 Cl) to surface Ni": {"ang": [2.87, 2.94, 3.0], "bond_index_ICOBI": [0.29, 0.19, 0.19]}, "adsorbate Zr (which had bonds to 4 Cl) to surface Si": {"ang": [2.8, 3.04], "bond_index_ICOBI": [0.45, 0.23]}, "adsorbate Cl (which had bonds to 1 Zr) to surface Ni": {"ang": [2.29, 2.31, 2.33], "bond_index_ICOBI": [0.2, 0.2, 0.19]}, "adsorbate Cl (which had bonds to 1 Zr) to surface Si": {"ang": [2.18], "bond_index_ICOBI": [0.62]}}, "height_of_its_lowest_Zr_over_the_outermost_Ni_and_Si_ang": 1.19, "its_most_changed_bonds_free_and_adsorbed_ang": {"Zr–Cl": [[2.323, 2.676], [2.323, 2.545], [2.323, 2.481], [2.324, 2.396]]}, "largest_move_in_the_slab_but_for_H_ang": {"Si": 3.01}, "shortest_distance_to_its_periodic_images_ang": 6.93}, "parts_of_the_energy_eV": {"straining_the_slab": 0.74, "straining_the_adsorbate": 3.41, "joining_the_two_in_those_shapes": -6.63}, "rVV10's_term_within_the_whole_eV": -0.73, "bader_charges_e": {"net_on_the_adsorbate's_atoms": -0.5, "at_its_closest_bonds_before_and_after": {"adsorbate Cl (which had bonds to 1 Zr)": [-0.59, -0.59], "surface Ni": [-0.43, -0.51], "adsorbate Zr (which had bonds to 4 Cl)": [2.35, 2.08], "surface Si": [0.47, 0.17]}}, "dipole_of_the_free_adsorbate_debye": 0.01, "work_function_clean_and_covered_eV": [4.81, 5.01], "d_band_centre_of_the_clean_site_from_the_fermi_level_eV": {"Ni": -2.37}, "vibrations": {"about": "Harmonic and unscaled. The slab is fixed but for atoms bonded to the adsorbate (unless 6.5 or more times as heavy as their partner), so some modes are partly the slab's. The zero-point change is with all of it fixed. The adsorbed list has only modes with over 12% of their kinetic energy on the adsorbate, so it may lack the Ni–Zr, Si–Zr and Si–Cl stretching against the surface, in which mostly the slab's lighter atom moves. Modes against the surface are rough, and those under 100 cm⁻¹ aren't listed.", "free_per_cm": [425, 423, 422, 373, 105, 104, 104], "adsorbed_per_cm": [417, 352, 335, 301, 277, 255, 237, 236, 220, 200, 197, 187, 181, 172, 167, 163, 152, 147, 128, 126, 120, 108], "change_of_zero_point_energy_on_adsorption_eV": 0.03}, "other_relaxed_structures": [{"binding": "Its Zr is bonded to 2 Ni and 1 Si of the surface; 2 of its Cl are each bonded to 1 Ni of the surface; 1 of its Cl is bonded to 1 Si of the surface.", "closest_bonds": ["adsorbate Zr (which had bonds to 4 Cl) to surface Ni, 2.42 Å", "adsorbate Cl (which had bonds to 1 Zr) to surface Ni, 2.32 Å"], "energy_from_the_same_zero_eV": -2.24}], "structure": {"about": "In Å, from the slab's nearest atom, with z along the outward normal.", "cell_ang": [[10.179, 0.0, 0.0], [0.0, 11.095, 0.0], [0.0, 0.0, 28.0]], "adsorbate": ["Zr -1.32 -2.46 1.20", "Cl 0.34 -3.86 2.40", "Cl -2.82 -4.41 1.85", "Cl 0.50 -0.68 2.01", "Cl -2.78 -1.10 2.52"], "nearest_atoms_of_the_slab": ["Si 0.00 0.00 0.00", "Ni -1.72 -5.18 -0.01", "Ni -4.38 -4.19 0.16", "Ni 0.76 -4.26 0.14", "Si -0.82 -3.40 -1.39", "Ni -1.58 -1.12 -1.32", "Si 2.51 -2.82 -0.01", "Si -5.49 -2.21 0.72", "Ni 0.89 -1.76 -1.38", "Si -5.17 0.00 0.12", "Si -3.35 -5.13 -1.65", "Si -5.07 -6.45 -0.11", "Ni 0.83 2.16 -0.22", "Si 0.10 -6.54 -0.11", "Ni -1.78 1.34 -0.07", "Si -2.48 -7.55 -0.10"]}}, "as_the_other_functionals_relaxed_it": {"rev-vdW-DF2": {"lattice_longer_by_percent": 0.9, "binding": "Its Zr is bonded to 3 Ni and 2 Si of the surface; 1 of its Cl is bonded to 2 Ni of the surface; 1 of its Cl is bonded to 1 Si of the surface; 1 of its Cl is bonded to 1 Ni of the surface. Within the slab 2 Ni–Si and 1 Si–Si bonds opened and 4 Ni–Si and 2 Si–Si bonds formed.", "bond_from_its_Zr_to_Ni_ang": 2.88, "clean_slab's_largest_move_from_r²SCAN+rVV10's_scaled_one_ang": 0.5}}, "orbital_levels_from_the_vacuum_eV": {"about": "An empty level within 1.2 eV of the vacuum is left out.", "r²SCAN+rVV10": {"free_adsorbate": {"highest_filled": -8.67, "lowest_empty": -3.37}}}, "notes_on_the_results": {"doubts": ["In rev-vdW-DF2 an atom of the slab far from the adsorbate moved by 0.4 Å, so that value may depend on the size of the cell, and compare two forms of the slab."]}, "runs_below": "They are those on the slab with its adsorbate, and any that ran out of memory. The references' had like inputs, and are left out with their warnings. The first steps were stopped after six on purpose, which the DFT code can call a failure.", "run_times": ["relaxations with a learned potential, and not DFT (85 atoms): 25 s on one shared H100.", "search for poses with the learned potential PET-MAD-S 1.6.0 and D3 (85 atoms): 564 s on 16 vCPUs (Intel Xeon).", "r²SCAN+rVV10 first steps from several poses in the DFT code, 3 runs (85 atoms): 270 to 620 s each on 8 vCPUs (AMD EPYC).", "r²SCAN+rVV10 forces at displaced structures, for vibrations, in the DFT code (85 atoms): 4,358 s on 8 vCPUs (AMD EPYC).", "run in the DFT code that needed more memory: 589 s on 8 vCPUs (Intel Xeon).", "r²SCAN+rVV10 single point (85 atoms): 292 s on 16 vCPUs (AMD EPYC).", "r²SCAN+rVV10 single point (85 atoms): 417 s on 8 vCPUs (Intel Xeon).", "rev-vdW-DF2 relaxation (85 atoms): 147 s on 8 vCPUs (Intel Xeon).", "rev-vdW-DF2 single point (85 atoms): 91 s on 8 vCPUs (AMD EPYC).", "vdW-DF2 relaxation (85 atoms): 534 s on 8 vCPUs (Intel Xeon).", "vdW-DF2 single point (85 atoms): 121 s on 8 vCPUs (Intel Xeon)."]}